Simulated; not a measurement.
{"formula": "ScTi2Fe9", "space_group": "R-3m", "property": "magnetic ground state among collinear orders", "method": {"name": "r²SCAN", "program": "dft", "known_error": "On metals of V to Ni other than oxides and halides in our tests, it told rightly whether a magnet has a net moment or is an antiferromagnet in 82 of 96, made strong magnets' net moments 14% too large on average, and gave moments to 13 of 22 that have no magnetic order. Its competing phases and elements may have used any of our builds. Put on one zero, their energies agreed within 0.13 meV per atom in nine of ten, but about one magnetic run in fifty ended in another state."}, "notes": ["The moments are spins alone, and a site's is that within a sphere whose radius is about 0.4 of its atom's shortest bond.", "A label such as Fe1 counts that element's sites, in the structure's order.", "Moments that are too large can reverse the polarisation's sign, as they do in iron.", "r²SCAN puts the magnetic metals Cr, Fe and Co too low in energy beside many of their compounds, so one that has been made can seem unstable, most of all where that element is among its competing phases.", "In our tests r²SCAN made most magnetic metals' net moments too large, a few by over half. A weak moment can be several times too large, and even a large one may not be real."], "caution": "Some of these results are doubtful; see the notes after them.", "structure": {"cell": {"a": 4.868, "c": 23.662}, "sites": [["Sc", "3a", 0, 0, 0], ["Ti", "6c", 0, 0, 0.1439], ["Fe", "3b", 0, 0, 0.5], ["Fe", "6c", 0, 0, 0.3331], ["Fe", "18h", 0.1653, 0.8347, 0.2482]], "relaxed_in": "r²SCAN", "starting_structure": "a calculated one from the Alexandria database"}, "values": {"magnetic_order": "ferrimagnetic", "kind_of_order_is_decided_in_this_method": true, "net_moment_μB_per_formula_unit": 17.5, "magnetisation_T": 1.26, "site_moments_μB": {"Sc": -0.5, "Ti": -1.24, "Fe1": 2.43, "Fe2": 2.65, "Fe3": 2.54}, "spin_polarisation_at_fermi_level_percent": -29, "list_of_orders": [{"order": "the ground state's order (spins opposed in none of the Fe1–Fe3 pairs at 2.39 Å, none of the Fe2–Fe3 pairs at 2.44 Å, none at 2.47 Å, all of the Fe3–Ti pairs at 2.80 Å and all of the Fe1–Ti pairs at 2.86 Å)", "energy_meV_per_magnetic_atom": 0}, {"order": "spins opposed in none of the Fe1–Fe3 pairs at 2.39 Å, none of the Fe2–Fe3 pairs at 2.44 Å, all at 2.47 Å, all of the Fe3–Ti pairs at 2.80 Å and all of the Fe1–Ti pairs at 2.86 Å", "energy_meV_per_magnetic_atom": 108}, {"order": "spins opposed in none of the Fe1–Fe3 pairs at 2.39 Å, all of the Fe2–Fe3 pairs at 2.44 Å, none at 2.47 Å, all of the Fe3–Ti pairs at 2.80 Å and all of the Fe1–Ti pairs at 2.86 Å", "energy_meV_per_magnetic_atom": 119}, {"order": "spins opposed in all of the Fe1–Fe3 pairs at 2.39 Å, all of the Fe2–Fe3 pairs at 2.44 Å, all at 2.47 Å, all of the Fe3–Ti pairs at 2.80 Å and none of the Fe1–Ti pairs at 2.86 Å (0.7 μB on Ti)", "energy_meV_per_magnetic_atom": 300}]}, "ground_state": {"method": "r²SCAN", "program": "dft", "energy_above_hull_meV_per_atom": 34}, "notes_on_the_results": {"notes": ["By their coarse meshes of k-points, the list's energies can be several meV off.", "The polarisation is averaged over about 0.1 eV, and is negative since it favours the minority spin.", "Spins are parallel out to 2.47 Å, and opposed in all of the Fe3–Ti pairs at 2.80 Å and in none of the Fe2–Fe2 pairs at 2.81 Å.", "This is the lowest state found from 81 collinear starts. The list's distances and energies, per Ti or Fe atom, are from rougher runs with fewer k-points, on the structure relaxed from parallel spins. Some spins of a parallel start turned over by themselves, so there is no relaxed parallel state to compare with. The list leaves out further states, from +127 up."]}}